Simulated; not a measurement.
{"material": "amorphous Ho₀.₇Hf₀.₃O₁.₆₅ on 4H-SiC", "family": "amorphous insulators on GaN and silicon carbide", "design": {"channel": "4H-SiC", "host": "Ho", "guest": "Hf", "share": 0.3, "nitrogen": 0}, "what": "one periodic stack of amorphous Ho₀.₇Hf₀.₃O₁.₆₅ and 4H-SiC(0001), with two interfaces", "formula": "Hf10Ho24C120H24O68Si120", "method": "Quenched from the melt with the learned potential PET-MAD, and partly relaxed in r²SCAN (our DFT code) with the channel's inner planes held. The barriers use this stack's line-up, HSE06 edges for the channel, and dielectric-dependent PBE0 edges for the vibrating glass. The channel is two mirrored halves, whose backs are capped with hydrogen and face each other across a gap.", "check_against_measurements": {"summary": "Barriers for holes were compared with 18 photoemission values from three groups, mostly of simple oxides on GaN. A change of insulator within one group's values was 0.63 eV off, against 1.03 eV for predicting no change, but among the metal oxides alone it was hardly better than predicting no change. Barriers for electrons failed the same check (1.6 eV off, no better than no change), and oxynitrides, the interface's own dipole and the other properties are unchecked.", "properties": {"barrier for holes": {"bar": "missed, with an error in a change of 0.63 eV, where 0.5 was allowed and predicting no change gives 1.03", "least_change_taken_as_resolved": "0.65 eV"}}, "failed": {"barrier for electrons": "an error in a change of 1.63 eV, against a bar of 0.50 and 1.60 for predicting no change"}}, "known_limit": "Against 12 measured cases on GaN and SiC, ten of this method's conduction edges were within about 0.8 eV, as often high as low. MgO's was about 3 eV too low, and that of an oxide of Al and Ti 1.5 eV too high. So a change in the barrier for electrons between insulators was no better than predicting none. Where our DFT code holds a lanthanide's 4f shell in the core, it uses pslibrary's PAW files with an added f projector. That projector was set by agreement with VASP, so a repeat in VASP isn't wholly independent.", "caveats": ["The learned potential treated Ho as Y. DFT has Ho with its 4f shell in the core, so the edges leave out any 4f levels.", "By our own rule, a cell is partly crystallised if its cations' strongest Bragg peak is over half a perfect crystal's. Glassy ones have 0.15 to 0.4 of it, and some lie between.", "The hybrid's gaps of these glasses can miss those of real films by about 2 eV either way. Silica's is 9.9 eV against a measured 8.9 (Afanas'ev and Stesmans, 2000), and MgO's barriers on GaN are 2.3 eV for holes and 0.1 for electrons, against a measured 1.2 and 2.8 (Supardan and colleagues, 2019)."], "quench_ps": 13.8, "partly_crystallised": false, "strongest_bragg_peak_of_the_cations": 0.42, "barriers_ev": {"electrons": 0.477, "holes": 2.192}, "r2scan_gap_at_one_k_point_ev": 2.898, "largest_force_left_ev_angstrom": 0.054, "structure_from_learned_potential": {"lattice_angstrom": [[9.228, 5.328, 0.0], [-9.228, 5.328, 0.0], [0.0, 0.0, 44.428]], "sites_fractional": [["Si", 0.9995, 0.5056, 0.6144], ["Si", 0.1679, 0.8369, 0.6163], ["Si", 0.999, 0.9997, 0.6179], ["Si", 0.1622, 0.3369, 0.6163], ["Si", 0.3326, 0.6718, 0.6184], ["Si", 0.3355, 0.1691, 0.6161], ["Si", 0.4912, 0.499, 0.618], ["Si", 0.6642, 0.8307, 0.6189], ["Si", 0.5006, 0.0055, 0.6185], ["Si", 0.6699, 0.3411, 0.6166], ["Si", 0.8371, 0.6699, 0.6153], ["Si", 0.8321, 0.1669, 0.617], ["C", 0.1686, 0.6708, 0.6024], ["C", 0.3344, 0.0025, 0.6025], ["C", 0.1654, 0.169, 0.6037], ["C", 0.3293, 0.5033, 0.6032], ["C", 0.5003, 0.8365, 0.6043], ["C", 0.4996, 0.3372, 0.6028], ["C", 0.6637, 0.6647, 0.6037], ["C", 0.8317, 0.9992, 0.604], ["C", 0.6674, 0.1701, 0.6035], ["C", 0.8342, 0.5039, 0.601], ["C", 0.002, 0.8377, 0.602], ["C", 0.9967, 0.3343, 0.6022], ["Si", 0.1676, 0.6677, 0.56], ["Si", 0.3337, 0.0003, 0.5602], ["Si", 0.1662, 0.1668, 0.5605], ["Si", 0.3328, 0.5008, 0.5604], ["Si", 0.5, 0.8339, 0.561], ["Si", 0.5, 0.3344, 0.5603], ["Si", 0.6656, 0.666, 0.5607], ["Si", 0.8327, 0.9995, 0.5608], ["Si", 0.6666, 0.1669, 0.5606], ["Si", 0.8331, 0.5005, 0.5594], ["Si", 0.0006, 0.8345, 0.5599], ["Si", 0.9992, 0.333, 0.5598], ["C", 0.1667, 0.5, 0.5461], ["C", 0.3333, 0.8333, 0.5461], ["C", 0.1667, 1.0, 0.5461], ["C", 0.3333, 0.3333, 0.5461], ["C", 0.5, 0.6667, 0.5461], ["C", 0.5, 0.1667, 0.5461], ["C", 0.6667, 0.5, 0.5461], ["C", 0.8333, 0.8333, 0.5461], ["C", 0.6667, 1.0, 0.5461], ["C", 0.8333, 0.3333, 0.5461], ["C", 0.0, 0.6667, 0.5461], ["C", 0.0, 0.1667, 0.5461], ["Si", 0.1667, 0.5, 0.5035], ["Si", 0.3333, 0.8333, 0.5035], ["Si", 0.1667, 1.0, 0.5035], ["Si", 0.3333, 0.3333, 0.5035], ["Si", 0.5, 0.6667, 0.5035], ["Si", 0.5, 0.1667, 0.5035], ["Si", 0.6667, 0.5, 0.5035], ["Si", 0.8333, 0.8333, 0.5035], ["Si", 0.6667, 1.0, 0.5035], ["Si", 0.8333, 0.3333, 0.5035], ["Si", 0.0, 0.6667, 0.5035], ["Si", 0.0, 0.1667, 0.5035], ["C", 0.1667, 0.6667, 0.4893], ["C", 0.3333, 0.0, 0.4893], ["C", 0.1667, 0.1667, 0.4893], ["C", 0.3333, 0.5, 0.4893], ["C", 0.5, 0.8333, 0.4893], ["C", 0.5, 0.3333, 0.4893], ["C", 0.6667, 0.6667, 0.4893], ["C", 0.8333, 0.0, 0.4893], ["C", 0.6667, 0.1667, 0.4893], ["C", 0.8333, 0.5, 0.4893], ["C", 0.0, 0.8333, 0.4893], ["C", 0.0, 0.3333, 0.4893], ["Si", 0.1667, 0.6667, 0.4468], ["Si", 0.3333, 0.0, 0.4468], ["Si", 0.1667, 0.1667, 0.4468], ["Si", 0.3333, 0.5, 0.4468], ["Si", 0.5, 0.8333, 0.4468], ["Si", 0.5, 0.3333, 0.4468], ["Si", 0.6667, 0.6667, 0.4468], ["Si", 0.8333, 0.0, 0.4468], ["Si", 0.6667, 0.1667, 0.4468], ["Si", 0.8333, 0.5, 0.4468], ["Si", 0.0, 0.8333, 0.4468], ["Si", 0.0, 0.3333, 0.4468], ["C", 1.0, 0.5, 0.4328], ["C", 0.1667, 0.8333, 0.4328], ["C", 0.0, 0.0, 0.4328], ["C", 0.1667, 0.3333, 0.4328], ["C", 0.3333, 0.6667, 0.4328], ["C", 0.3333, 0.1667, 0.4328], ["C", 0.5, 0.5, 0.4328], ["C", 0.6667, 0.8333, 0.4328], ["C", 0.5, 1.0, 0.4328], ["C", 0.6667, 0.3333, 0.4328], ["C", 0.8333, 0.6667, 0.4328], ["C", 0.8333, 0.1667, 0.4328], ["Si", 1.0, 0.5, 0.3901], ["Si", 0.1667, 0.8333, 0.3901], ["Si", 0.0, 0.0, 0.3901], ["Si", 0.1667, 0.3333, 0.3901], ["Si", 0.3333, 0.6667, 0.3901], ["Si", 0.3333, 0.1667, 0.3901], ["Si", 0.5, 0.5, 0.3901], ["Si", 0.6667, 0.8333, 0.3901], ["Si", 0.5, 1.0, 0.3901], ["Si", 0.6667, 0.3333, 0.3901], ["Si", 0.8333, 0.6667, 0.3901], ["Si", 0.8333, 0.1667, 0.3901], ["C", 0.1667, 0.6667, 0.3759], ["C", 0.3333, 0.0, 0.3759], ["C", 0.1667, 0.1667, 0.3759], ["C", 0.3333, 0.5, 0.3759], ["C", 0.5, 0.8333, 0.3759], ["C", 0.5, 0.3333, 0.3759], ["C", 0.6667, 0.6667, 0.3759], ["C", 0.8333, 0.0, 0.3759], ["C", 0.6667, 0.1667, 0.3759], ["C", 0.8333, 0.5, 0.3759], ["C", 0.0, 0.8333, 0.3759], ["C", 0.0, 0.3333, 0.3759], ["H", 0.1667, 0.6667, 0.3519], ["H", 0.3333, 0.0, 0.3519], ["H", 0.1667, 0.1667, 0.3519], ["H", 0.3333, 0.5, 0.3519], ["H", 0.5, 0.8333, 0.3519], ["H", 0.5, 0.3333, 0.3519], ["H", 0.6667, 0.6667, 0.3519], ["H", 0.8333, 0.0, 0.3519], ["H", 0.6667, 0.1667, 0.3519], ["H", 0.8333, 0.5, 0.3519], ["H", 0.0, 0.8333, 0.3519], ["H", 0.0, 0.3333, 0.3519], ["Si", 0.9987, 0.4967, 0.9986], ["Si", 0.1664, 0.827, 0.9991], ["Si", 0.9957, 0.9971, 0.0007], ["Si", 0.1568, 0.327, 0.9995], ["Si", 0.3369, 0.6665, 0.9993], ["Si", 0.3258, 0.1624, 0.0003], ["Si", 0.4934, 0.4945, 0.0004], ["Si", 0.6645, 0.8255, 0.9997], ["Si", 0.4959, 0.0012, 0.0005], ["Si", 0.6641, 0.3334, 0.9994], ["Si", 0.8374, 0.6667, 0.9992], ["Si", 0.8259, 0.1619, 0.0001], ["C", 0.1664, 0.6623, 0.0134], ["C", 0.3284, 0.997, 0.0141], ["C", 0.1621, 0.1645, 0.0143], ["C", 0.3274, 0.4954, 0.0135], ["C", 0.5008, 0.8345, 0.0136], ["C", 0.4955, 0.3288, 0.0137], ["C", 0.665, 0.6605, 0.0138], ["C", 0.8289, 0.996, 0.014], ["C", 0.6631, 0.1668, 0.014], ["C", 0.8326, 0.498, 0.0132], ["C", 0.0016, 0.8327, 0.0137], ["C", 0.9936, 0.3292, 0.0138], ["Si", 0.1665, 0.6658, 0.0562], ["Si", 0.3322, 0.9993, 0.0567], ["Si", 0.166, 0.1665, 0.0568], ["Si", 0.332, 0.4992, 0.0564], ["Si", 0.5002, 0.8336, 0.0564], ["Si", 0.4995, 0.3326, 0.0566], ["Si", 0.6665, 0.6656, 0.0565], ["Si", 0.8324, 0.9993, 0.0566], ["Si", 0.6663, 0.167, 0.0567], ["Si", 0.8332, 0.4996, 0.0562], ["Si", 0.0005, 0.8332, 0.0565], ["Si", 0.999, 0.3329, 0.0565], ["C", 0.1667, 0.5, 0.0707], ["C", 0.3333, 0.8333, 0.0707], ["C", 0.1667, 1.0, 0.0707], ["C", 0.3333, 0.3333, 0.0707], ["C", 0.5, 0.6667, 0.0707], ["C", 0.5, 0.1667, 0.0707], ["C", 0.6667, 0.5, 0.0707], ["C", 0.8333, 0.8333, 0.0707], ["C", 0.6667, 1.0, 0.0707], ["C", 0.8333, 0.3333, 0.0707], ["C", 0.0, 0.6667, 0.0707], ["C", 0.0, 0.1667, 0.0707], ["Si", 0.1667, 0.5, 0.1133], ["Si", 0.3333, 0.8333, 0.1133], ["Si", 0.1667, 1.0, 0.1133], ["Si", 0.3333, 0.3333, 0.1133], ["Si", 0.5, 0.6667, 0.1133], ["Si", 0.5, 0.1667, 0.1133], ["Si", 0.6667, 0.5, 0.1133], ["Si", 0.8333, 0.8333, 0.1133], ["Si", 0.6667, 1.0, 0.1133], ["Si", 0.8333, 0.3333, 0.1133], ["Si", 0.0, 0.6667, 0.1133], ["Si", 0.0, 0.1667, 0.1133], ["C", 0.1667, 0.6667, 0.1275], ["C", 0.3333, 0.0, 0.1275], ["C", 0.1667, 0.1667, 0.1275], ["C", 0.3333, 0.5, 0.1275], ["C", 0.5, 0.8333, 0.1275], ["C", 0.5, 0.3333, 0.1275], ["C", 0.6667, 0.6667, 0.1275], ["C", 0.8333, 0.0, 0.1275], ["C", 0.6667, 0.1667, 0.1275], ["C", 0.8333, 0.5, 0.1275], ["C", 0.0, 0.8333, 0.1275], ["C", 0.0, 0.3333, 0.1275], ["Si", 0.1667, 0.6667, 0.17], ["Si", 0.3333, 0.0, 0.17], ["Si", 0.1667, 0.1667, 0.17], ["Si", 0.3333, 0.5, 0.17], ["Si", 0.5, 0.8333, 0.17], ["Si", 0.5, 0.3333, 0.17], ["Si", 0.6667, 0.6667, 0.17], ["Si", 0.8333, 0.0, 0.17], ["Si", 0.6667, 0.1667, 0.17], ["Si", 0.8333, 0.5, 0.17], ["Si", 0.0, 0.8333, 0.17], ["Si", 0.0, 0.3333, 0.17], ["C", 1.0, 0.5, 0.1841], ["C", 0.1667, 0.8333, 0.1841], ["C", 0.0, 0.0, 0.1841], ["C", 0.1667, 0.3333, 0.1841], ["C", 0.3333, 0.6667, 0.1841], ["C", 0.3333, 0.1667, 0.1841], ["C", 0.5, 0.5, 0.1841], ["C", 0.6667, 0.8333, 0.1841], ["C", 0.5, 1.0, 0.1841], ["C", 0.6667, 0.3333, 0.1841], ["C", 0.8333, 0.6667, 0.1841], ["C", 0.8333, 0.1667, 0.1841], ["Si", 1.0, 0.5, 0.2267], ["Si", 0.1667, 0.8333, 0.2267], ["Si", 0.0, 0.0, 0.2267], ["Si", 0.1667, 0.3333, 0.2267], ["Si", 0.3333, 0.6667, 0.2267], ["Si", 0.3333, 0.1667, 0.2267], ["Si", 0.5, 0.5, 0.2267], ["Si", 0.6667, 0.8333, 0.2267], ["Si", 0.5, 1.0, 0.2267], ["Si", 0.6667, 0.3333, 0.2267], ["Si", 0.8333, 0.6667, 0.2267], ["Si", 0.8333, 0.1667, 0.2267], ["C", 0.1667, 0.6667, 0.2409], ["C", 0.3333, 0.0, 0.2409], ["C", 0.1667, 0.1667, 0.2409], ["C", 0.3333, 0.5, 0.2409], ["C", 0.5, 0.8333, 0.2409], ["C", 0.5, 0.3333, 0.2409], ["C", 0.6667, 0.6667, 0.2409], ["C", 0.8333, 0.0, 0.2409], ["C", 0.6667, 0.1667, 0.2409], ["C", 0.8333, 0.5, 0.2409], ["C", 0.0, 0.8333, 0.2409], ["C", 0.0, 0.3333, 0.2409], ["H", 0.1667, 0.6667, 0.265], ["H", 0.3333, 0.0, 0.265], ["H", 0.1667, 0.1667, 0.265], ["H", 0.3333, 0.5, 0.265], ["H", 0.5, 0.8333, 0.265], ["H", 0.5, 0.3333, 0.265], ["H", 0.6667, 0.6667, 0.265], ["H", 0.8333, 0.0, 0.265], ["H", 0.6667, 0.1667, 0.265], ["H", 0.8333, 0.5, 0.265], ["H", 0.0, 0.8333, 0.265], ["H", 0.0, 0.3333, 0.265], ["O", 0.5769, 0.8815, 0.8561], ["O", 0.4823, 0.4852, 0.9634], ["O", 0.002, 0.4954, 0.9615], ["O", 0.013, 0.6991, 0.8169], ["Ho", 0.8011, 0.9761, 0.6907], ["O", 0.2518, 0.4961, 0.9013], ["O", 0.6623, 0.8076, 0.9631], ["Ho", 0.34, 0.8806, 0.6897], ["O", 0.6374, 0.2855, 0.7652], ["O", 0.0024, 0.6435, 0.7077], ["Ho", 0.8364, 0.3816, 0.9256], ["O", 0.4975, 0.0169, 0.655], ["O", 0.4292, 0.5437, 0.777], ["O", 0.1481, 0.3402, 0.6539], ["Ho", 0.0646, 0.3724, 0.8691], ["O", 0.3144, 0.015, 0.8392], ["O", 0.7217, 0.8372, 0.7935], ["Hf", 0.847, 0.7474, 0.8006], ["O", 0.1247, 0.1523, 0.9082], ["O", 0.665, 0.9458, 0.7281], ["O", 0.9354, 0.9231, 0.8373], ["Ho", 0.4875, 0.1545, 0.805], ["O", 0.0972, 0.2182, 0.8386], ["O", 0.7403, 0.6277, 0.8431], ["O", 0.8157, 0.1544, 0.9628], ["O", 0.8391, 0.1665, 0.77], ["O", 0.6793, 0.359, 0.6525], ["O", 0.7917, 0.957, 0.9115], ["O", 0.5869, 0.6547, 0.8936], ["O", 0.3563, 0.7259, 0.7182], ["Hf", 0.0087, 0.802, 0.6855], ["O", 0.7588, 0.5155, 0.8992], ["O", 0.7583, 0.5945, 0.7699], ["O", 0.0273, 0.5466, 0.8962], ["O", 0.3319, 0.6792, 0.6559], ["Hf", 0.9767, 0.3582, 0.6776], ["O", 0.4919, 0.0707, 0.716], ["O", 0.5157, 0.9802, 0.779], ["O", 0.8562, 0.6788, 0.6516], ["Ho", 0.5212, 0.2386, 0.6863], ["Ho", 0.4681, 0.0115, 0.8719], ["Ho", 0.1475, 0.0483, 0.8613], ["Ho", 0.669, 0.6066, 0.6821], ["O", 0.4155, 0.4486, 0.8508], ["Ho", 0.5356, 0.7694, 0.7603], ["O", 0.3604, 0.2339, 0.7838], ["O", 0.3568, 0.6763, 0.9628], ["O", 0.4867, 0.3457, 0.91], ["Hf", 0.0117, 0.2938, 0.7451], ["O", 0.3851, 0.8076, 0.9019], ["O", 0.993, 0.0019, 0.9636], ["O", 0.4682, 0.4973, 0.6552], ["Hf", 0.9469, 0.1267, 0.9328], ["O", 0.1186, 0.2419, 0.7742], ["O", 0.6594, 0.4403, 0.7116], ["O", 0.1351, 0.3073, 0.9626], ["O", 0.1462, 0.4257, 0.7078], ["Ho", 0.67, 0.6123, 0.9352], ["O", 0.0058, 0.9319, 0.7787], ["Ho", 0.3039, 0.3629, 0.9291], ["O", 0.6575, 0.3333, 0.9617], ["Ho", 0.1198, 0.947, 0.9325], ["Ho", 0.5767, 0.9097, 0.9334], ["O", 0.1685, 0.8359, 0.6531], ["O", 0.8489, 0.295, 0.7153], ["O", 0.5746, 0.2711, 0.8482], ["Ho", 0.1828, 0.1815, 0.6822], ["Hf", 0.6444, 0.1104, 0.7476], ["O", 0.8396, 0.8033, 0.704], ["Ho", 0.1964, 0.6491, 0.9304], ["O", 0.0252, 0.4751, 0.7665], ["Hf", 0.347, 0.5736, 0.6932], ["Ho", 0.2923, 0.3818, 0.809], ["Ho", 0.1802, 0.0874, 0.7506], ["Hf", 0.5852, 0.4429, 0.8676], ["O", 0.9987, 0.5086, 0.6511], ["O", 0.4921, 0.016, 0.9635], ["O", 0.5159, 0.6003, 0.7172], ["Ho", 0.9272, 0.0675, 0.8016], ["O", 0.3418, 0.1733, 0.6529], ["O", 0.1726, 0.818, 0.962], ["O", 0.8535, 0.675, 0.9627], ["O", 0.8451, 0.1714, 0.655], ["O", 0.0127, 0.8478, 0.8902], ["Hf", 0.0623, 0.5492, 0.8086], ["Ho", 0.517, 0.425, 0.7512], ["O", 0.0019, 0.9964, 0.6553], ["O", 0.9309, 0.4171, 0.8374], ["Ho", 0.8488, 0.4963, 0.7401], ["O", 0.3484, 0.2694, 0.7171], ["O", 0.1766, 0.9705, 0.7068], ["Ho", 0.9396, 0.6445, 0.867], ["O", 0.9238, 0.2586, 0.9052], ["O", 0.322, 0.0428, 0.9054], ["O", 0.6645, 0.8188, 0.6556], ["Hf", 0.4813, 0.1764, 0.934], ["O", 0.2294, 0.5538, 0.8305], ["Ho", 0.7543, 0.8456, 0.8684], ["O", 0.617, 0.1376, 0.9103], ["O", 0.0109, 0.1365, 0.7163], ["O", 0.316, 0.1571, 0.9627], ["Ho", 0.4074, 0.6535, 0.868]]}, "structure_after_r2scan": {"lattice_angstrom": [[9.228, 5.328, 0.0], [-9.228, 5.328, 0.0], [0.0, 0.0, 44.428]], "sites_fractional": [["Si", 0.0003, 0.5037, 0.6156], ["Si", 0.1692, 0.8373, 0.6168], ["Si", 0.0012, 0.001, 0.618], ["Si", 0.1644, 0.3367, 0.6165], ["Si", 0.334, 0.6724, 0.6185], ["Si", 0.3372, 0.1697, 0.6165], ["Si", 0.4934, 0.4992, 0.6183], ["Si", 0.6651, 0.8306, 0.6187], ["Si", 0.502, 0.0059, 0.6186], ["Si", 0.6705, 0.3411, 0.6167], ["Si", 0.8396, 0.6701, 0.6158], ["Si", 0.8327, 0.1674, 0.6169], ["C", 0.1685, 0.6702, 0.6031], ["C", 0.3353, 0.0027, 0.6028], ["C", 0.1676, 0.1694, 0.6038], ["C", 0.3314, 0.5039, 0.6036], ["C", 0.5015, 0.8368, 0.6043], ["C", 0.5005, 0.3372, 0.6029], ["C", 0.6659, 0.6649, 0.6041], ["C", 0.8329, 0.9995, 0.6042], ["C", 0.6681, 0.1704, 0.6035], ["C", 0.836, 0.504, 0.6016], ["C", 0.0033, 0.8381, 0.6024], ["C", 0.9985, 0.3342, 0.6024], ["Si", 0.1673, 0.6674, 0.5604], ["Si", 0.3338, 0.0003, 0.5604], ["Si", 0.1666, 0.1668, 0.5606], ["Si", 0.3331, 0.5009, 0.5606], ["Si", 0.5002, 0.834, 0.5611], ["Si", 0.5001, 0.3343, 0.5604], ["Si", 0.666, 0.6657, 0.5608], ["Si", 0.833, 0.9995, 0.5608], ["Si", 0.6667, 0.167, 0.5606], ["Si", 0.8337, 0.5005, 0.5597], ["Si", 0.0008, 0.8344, 0.5601], ["Si", 0.9994, 0.3332, 0.56], ["C", 0.1667, 0.5, 0.5461], ["C", 0.3333, 0.8333, 0.5461], ["C", 0.1667, 1.0, 0.5461], ["C", 0.3333, 0.3333, 0.5461], ["C", 0.5, 0.6667, 0.5461], ["C", 0.5, 0.1667, 0.5461], ["C", 0.6667, 0.5, 0.5461], ["C", 0.8333, 0.8333, 0.5461], ["C", 0.6667, 1.0, 0.5461], ["C", 0.8333, 0.3333, 0.5461], ["C", 0.0, 0.6667, 0.5461], ["C", 0.0, 0.1667, 0.5461], ["Si", 0.1667, 0.5, 0.5035], ["Si", 0.3333, 0.8333, 0.5035], ["Si", 0.1667, 1.0, 0.5035], ["Si", 0.3333, 0.3333, 0.5035], ["Si", 0.5, 0.6667, 0.5035], ["Si", 0.5, 0.1667, 0.5035], ["Si", 0.6667, 0.5, 0.5035], ["Si", 0.8333, 0.8333, 0.5035], ["Si", 0.6667, 1.0, 0.5035], ["Si", 0.8333, 0.3333, 0.5035], ["Si", 0.0, 0.6667, 0.5035], ["Si", 0.0, 0.1667, 0.5035], ["C", 0.1667, 0.6667, 0.4893], ["C", 0.3333, 0.0, 0.4893], ["C", 0.1667, 0.1667, 0.4893], ["C", 0.3333, 0.5, 0.4893], ["C", 0.5, 0.8333, 0.4893], ["C", 0.5, 0.3333, 0.4893], ["C", 0.6667, 0.6667, 0.4893], ["C", 0.8333, 0.0, 0.4893], ["C", 0.6667, 0.1667, 0.4893], ["C", 0.8333, 0.5, 0.4893], ["C", 0.0, 0.8333, 0.4893], ["C", 0.0, 0.3333, 0.4893], ["Si", 0.1667, 0.6667, 0.4468], ["Si", 0.3333, 0.0, 0.4468], ["Si", 0.1667, 0.1667, 0.4468], ["Si", 0.3333, 0.5, 0.4468], ["Si", 0.5, 0.8333, 0.4468], ["Si", 0.5, 0.3333, 0.4468], ["Si", 0.6667, 0.6667, 0.4468], ["Si", 0.8333, 0.0, 0.4468], ["Si", 0.6667, 0.1667, 0.4468], ["Si", 0.8333, 0.5, 0.4468], ["Si", 0.0, 0.8333, 0.4468], ["Si", 0.0, 0.3333, 0.4468], ["C", 1.0, 0.5, 0.4328], ["C", 0.1667, 0.8333, 0.4328], ["C", 0.0, 0.0, 0.4328], ["C", 0.1667, 0.3333, 0.4328], ["C", 0.3333, 0.6667, 0.4328], ["C", 0.3333, 0.1667, 0.4328], ["C", 0.5, 0.5, 0.4328], ["C", 0.6667, 0.8333, 0.4328], ["C", 0.5, 1.0, 0.4328], ["C", 0.6667, 0.3333, 0.4328], ["C", 0.8333, 0.6667, 0.4328], ["C", 0.8333, 0.1667, 0.4328], ["Si", 1.0, 0.5, 0.3901], ["Si", 0.1667, 0.8333, 0.3901], ["Si", 0.0, 0.0, 0.3901], ["Si", 0.1667, 0.3333, 0.3901], ["Si", 0.3333, 0.6667, 0.3901], ["Si", 0.3333, 0.1667, 0.3901], ["Si", 0.5, 0.5, 0.3901], ["Si", 0.6667, 0.8333, 0.3901], ["Si", 0.5, 1.0, 0.3901], ["Si", 0.6667, 0.3333, 0.3901], ["Si", 0.8333, 0.6667, 0.3901], ["Si", 0.8333, 0.1667, 0.3901], ["C", 0.1667, 0.6667, 0.3759], ["C", 0.3333, 0.0, 0.3759], ["C", 0.1667, 0.1667, 0.3759], ["C", 0.3333, 0.5, 0.3759], ["C", 0.5, 0.8333, 0.3759], ["C", 0.5, 0.3333, 0.3759], ["C", 0.6667, 0.6667, 0.3759], ["C", 0.8333, 0.0, 0.3759], ["C", 0.6667, 0.1667, 0.3759], ["C", 0.8333, 0.5, 0.3759], ["C", 0.0, 0.8333, 0.3759], ["C", 0.0, 0.3333, 0.3759], ["H", 0.1667, 0.6667, 0.3519], ["H", 0.3333, 0.0, 0.3519], ["H", 0.1667, 0.1667, 0.3519], ["H", 0.3333, 0.5, 0.3519], ["H", 0.5, 0.8333, 0.3519], ["H", 0.5, 0.3333, 0.3519], ["H", 0.6667, 0.6667, 0.3519], ["H", 0.8333, 0.0, 0.3519], ["H", 0.6667, 0.1667, 0.3519], ["H", 0.8333, 0.5, 0.3519], ["H", 0.0, 0.8333, 0.3519], ["H", 0.0, 0.3333, 0.3519], ["Si", 0.0007, 0.4974, 0.9985], ["Si", 0.1676, 0.8278, 0.9989], ["Si", 0.9978, 0.9972, 0.0003], ["Si", 0.1596, 0.3271, 0.9996], ["Si", 0.3364, 0.6641, 0.9994], ["Si", 0.3286, 0.163, 0.0002], ["Si", 0.4955, 0.4949, 0.0004], ["Si", 0.6651, 0.8259, 0.9992], ["Si", 0.4976, 0.0008, 0.0], ["Si", 0.6668, 0.3336, 0.9995], ["Si", 0.838, 0.666, 0.9993], ["Si", 0.8281, 0.1616, 0.9999], ["C", 0.1674, 0.663, 0.0134], ["C", 0.3305, 0.9973, 0.0138], ["C", 0.1642, 0.1642, 0.0142], ["C", 0.3292, 0.4947, 0.0138], ["C", 0.501, 0.8336, 0.0133], ["C", 0.4979, 0.3293, 0.0136], ["C", 0.6662, 0.6614, 0.0137], ["C", 0.8304, 0.9957, 0.0137], ["C", 0.665, 0.1662, 0.0138], ["C", 0.8344, 0.4981, 0.0133], ["C", 0.0024, 0.8325, 0.0136], ["C", 0.9956, 0.3293, 0.0135], ["Si", 0.1666, 0.6659, 0.0562], ["Si", 0.3325, 0.9992, 0.0565], ["Si", 0.1663, 0.1663, 0.0567], ["Si", 0.3321, 0.4988, 0.0564], ["Si", 0.5003, 0.8336, 0.0562], ["Si", 0.4997, 0.3325, 0.0565], ["Si", 0.6667, 0.6657, 0.0563], ["Si", 0.8326, 0.9991, 0.0564], ["Si", 0.6665, 0.1668, 0.0565], ["Si", 0.8335, 0.4995, 0.0562], ["Si", 0.0007, 0.8332, 0.0563], ["Si", 0.9991, 0.3328, 0.0563], ["C", 0.1667, 0.5, 0.0707], ["C", 0.3333, 0.8333, 0.0707], ["C", 0.1667, 1.0, 0.0707], ["C", 0.3333, 0.3333, 0.0707], ["C", 0.5, 0.6667, 0.0707], ["C", 0.5, 0.1667, 0.0707], ["C", 0.6667, 0.5, 0.0707], ["C", 0.8333, 0.8333, 0.0707], ["C", 0.6667, 1.0, 0.0707], ["C", 0.8333, 0.3333, 0.0707], ["C", 0.0, 0.6667, 0.0707], ["C", 0.0, 0.1667, 0.0707], ["Si", 0.1667, 0.5, 0.1133], ["Si", 0.3333, 0.8333, 0.1133], ["Si", 0.1667, 1.0, 0.1133], ["Si", 0.3333, 0.3333, 0.1133], ["Si", 0.5, 0.6667, 0.1133], ["Si", 0.5, 0.1667, 0.1133], ["Si", 0.6667, 0.5, 0.1133], ["Si", 0.8333, 0.8333, 0.1133], ["Si", 0.6667, 1.0, 0.1133], ["Si", 0.8333, 0.3333, 0.1133], ["Si", 0.0, 0.6667, 0.1133], ["Si", 0.0, 0.1667, 0.1133], ["C", 0.1667, 0.6667, 0.1275], ["C", 0.3333, 0.0, 0.1275], ["C", 0.1667, 0.1667, 0.1275], ["C", 0.3333, 0.5, 0.1275], ["C", 0.5, 0.8333, 0.1275], ["C", 0.5, 0.3333, 0.1275], ["C", 0.6667, 0.6667, 0.1275], ["C", 0.8333, 0.0, 0.1275], ["C", 0.6667, 0.1667, 0.1275], ["C", 0.8333, 0.5, 0.1275], ["C", 0.0, 0.8333, 0.1275], ["C", 0.0, 0.3333, 0.1275], ["Si", 0.1667, 0.6667, 0.17], ["Si", 0.3333, 0.0, 0.17], ["Si", 0.1667, 0.1667, 0.17], ["Si", 0.3333, 0.5, 0.17], ["Si", 0.5, 0.8333, 0.17], ["Si", 0.5, 0.3333, 0.17], ["Si", 0.6667, 0.6667, 0.17], ["Si", 0.8333, 0.0, 0.17], ["Si", 0.6667, 0.1667, 0.17], ["Si", 0.8333, 0.5, 0.17], ["Si", 0.0, 0.8333, 0.17], ["Si", 0.0, 0.3333, 0.17], ["C", 1.0, 0.5, 0.1841], ["C", 0.1667, 0.8333, 0.1841], ["C", 0.0, 0.0, 0.1841], ["C", 0.1667, 0.3333, 0.1841], ["C", 0.3333, 0.6667, 0.1841], ["C", 0.3333, 0.1667, 0.1841], ["C", 0.5, 0.5, 0.1841], ["C", 0.6667, 0.8333, 0.1841], ["C", 0.5, 1.0, 0.1841], ["C", 0.6667, 0.3333, 0.1841], ["C", 0.8333, 0.6667, 0.1841], ["C", 0.8333, 0.1667, 0.1841], ["Si", 1.0, 0.5, 0.2267], ["Si", 0.1667, 0.8333, 0.2267], ["Si", 0.0, 0.0, 0.2267], ["Si", 0.1667, 0.3333, 0.2267], ["Si", 0.3333, 0.6667, 0.2267], ["Si", 0.3333, 0.1667, 0.2267], ["Si", 0.5, 0.5, 0.2267], ["Si", 0.6667, 0.8333, 0.2267], ["Si", 0.5, 1.0, 0.2267], ["Si", 0.6667, 0.3333, 0.2267], ["Si", 0.8333, 0.6667, 0.2267], ["Si", 0.8333, 0.1667, 0.2267], ["C", 0.1667, 0.6667, 0.2409], ["C", 0.3333, 0.0, 0.2409], ["C", 0.1667, 0.1667, 0.2409], ["C", 0.3333, 0.5, 0.2409], ["C", 0.5, 0.8333, 0.2409], ["C", 0.5, 0.3333, 0.2409], ["C", 0.6667, 0.6667, 0.2409], ["C", 0.8333, 0.0, 0.2409], ["C", 0.6667, 0.1667, 0.2409], ["C", 0.8333, 0.5, 0.2409], ["C", 0.0, 0.8333, 0.2409], ["C", 0.0, 0.3333, 0.2409], ["H", 0.1667, 0.6667, 0.265], ["H", 0.3333, 0.0, 0.265], ["H", 0.1667, 0.1667, 0.265], ["H", 0.3333, 0.5, 0.265], ["H", 0.5, 0.8333, 0.265], ["H", 0.5, 0.3333, 0.265], ["H", 0.6667, 0.6667, 0.265], ["H", 0.8333, 0.0, 0.265], ["H", 0.6667, 0.1667, 0.265], ["H", 0.8333, 0.5, 0.265], ["H", 0.0, 0.8333, 0.265], ["H", 0.0, 0.3333, 0.265], ["O", 0.5893, 0.8914, 0.8579], ["O", 0.4874, 0.4869, 0.9633], ["O", 0.0068, 0.4985, 0.9614], ["O", 0.0304, 0.7179, 0.8178], ["Ho", 0.801, 0.9804, 0.6887], ["O", 0.2621, 0.5059, 0.901], ["O", 0.6615, 0.8095, 0.9624], ["Ho", 0.3455, 0.8924, 0.6896], ["O", 0.6505, 0.3001, 0.7656], ["O", 0.0196, 0.6694, 0.7105], ["Ho", 0.8462, 0.3923, 0.9256], ["O", 0.5007, 0.0172, 0.6553], ["O", 0.4437, 0.5579, 0.7775], ["O", 0.1521, 0.3371, 0.6541], ["Ho", 0.0761, 0.3854, 0.8691], ["O", 0.3298, 0.0333, 0.8393], ["O", 0.7401, 0.8524, 0.7921], ["Hf", 0.8616, 0.7605, 0.8006], ["O", 0.1376, 0.1605, 0.9083], ["O", 0.6772, 0.9614, 0.7276], ["O", 0.9463, 0.9374, 0.837], ["Ho", 0.509, 0.173, 0.8058], ["O", 0.1081, 0.2322, 0.8377], ["O", 0.7543, 0.6403, 0.8434], ["O", 0.8185, 0.1516, 0.9625], ["O", 0.852, 0.1765, 0.7699], ["O", 0.6786, 0.36, 0.6527], ["O", 0.8056, 0.9662, 0.9112], ["O", 0.5982, 0.6619, 0.8929], ["O", 0.3732, 0.7454, 0.7183], ["Hf", 0.0137, 0.8139, 0.6856], ["O", 0.7692, 0.5262, 0.8995], ["O", 0.7703, 0.6056, 0.7703], ["O", 0.036, 0.5554, 0.8969], ["O", 0.3347, 0.682, 0.6561], ["Hf", 0.9832, 0.3491, 0.6787], ["O", 0.4963, 0.0831, 0.7164], ["O", 0.5293, 0.9986, 0.7793], ["O", 0.861, 0.6809, 0.6525], ["Ho", 0.525, 0.2515, 0.6866], ["Ho", 0.4758, 0.0189, 0.8722], ["Ho", 0.1571, 0.0582, 0.8608], ["Ho", 0.6741, 0.6161, 0.6818], ["O", 0.427, 0.4589, 0.8502], ["Ho", 0.5533, 0.7816, 0.7587], ["O", 0.3807, 0.2526, 0.7854], ["O", 0.3509, 0.6646, 0.963], ["O", 0.4946, 0.3547, 0.9102], ["Hf", 0.0224, 0.3087, 0.7451], ["O", 0.396, 0.816, 0.9024], ["O", 0.9987, 0.0036, 0.9631], ["O", 0.4743, 0.4979, 0.6559], ["Hf", 0.9594, 0.1372, 0.9329], ["O", 0.1338, 0.2472, 0.7713], ["O", 0.6684, 0.4532, 0.7119], ["O", 0.1412, 0.3091, 0.9625], ["O", 0.1599, 0.4467, 0.709], ["Ho", 0.673, 0.6177, 0.9355], ["O", 0.0266, 0.9459, 0.7788], ["Ho", 0.3111, 0.372, 0.9292], ["O", 0.6639, 0.3353, 0.9617], ["Ho", 0.1298, 0.9558, 0.9318], ["Ho", 0.5944, 0.9261, 0.9321], ["O", 0.1721, 0.8406, 0.6538], ["O", 0.8574, 0.3149, 0.7166], ["O", 0.5916, 0.2848, 0.8492], ["Ho", 0.1875, 0.1842, 0.6829], ["Hf", 0.6554, 0.1246, 0.7471], ["O", 0.8429, 0.8135, 0.7038], ["Ho", 0.206, 0.661, 0.9306], ["O", 0.0338, 0.4854, 0.7678], ["Hf", 0.3571, 0.5884, 0.6939], ["Ho", 0.3041, 0.3942, 0.8086], ["Ho", 0.2123, 0.1016, 0.7527], ["Hf", 0.5963, 0.4546, 0.868], ["O", 0.9992, 0.4989, 0.6524], ["O", 0.4972, 0.0167, 0.9628], ["O", 0.5282, 0.615, 0.7182], ["Ho", 0.9436, 0.0774, 0.8], ["O", 0.3448, 0.1758, 0.6535], ["O", 0.1746, 0.8221, 0.9616], ["O", 0.8517, 0.6714, 0.9628], ["O", 0.8427, 0.17, 0.6548], ["O", 0.0263, 0.8579, 0.8892], ["Hf", 0.0783, 0.5678, 0.8091], ["Ho", 0.5316, 0.4402, 0.7516], ["O", 0.0064, 0.0001, 0.6557], ["O", 0.9479, 0.4422, 0.8388], ["Ho", 0.8605, 0.5101, 0.7395], ["O", 0.3556, 0.2807, 0.7184], ["O", 0.1802, 0.9877, 0.7072], ["Ho", 0.9491, 0.6511, 0.8671], ["O", 0.9376, 0.2711, 0.9056], ["O", 0.3315, 0.048, 0.9052], ["O", 0.6643, 0.817, 0.6555], ["Hf", 0.4893, 0.183, 0.9341], ["O", 0.2417, 0.5656, 0.8311], ["Ho", 0.7664, 0.8547, 0.8685], ["O", 0.626, 0.1449, 0.9101], ["O", 0.0014, 0.1688, 0.7091], ["O", 0.3222, 0.1597, 0.9624], ["Ho", 0.4192, 0.6628, 0.8684]]}, "definitions": "The barrier for holes is the channel's valence edge less the insulator's, and that for electrons is the insulator's conduction edge less the channel's. By our own rule, the glass's valence edge passes over one filled level for every 20 anions, which in oxides usually puts it 0.2 to 0.7 eV under the highest, and with nitrogen can put it further. Its conduction edge passes over up to as many empty levels that are spread over fewer than ten atoms.", "run_times": ["r²SCAN and HSE06 on the channel's crystal in our DFT code (8 atoms): 8 s on 16 vCPUs (Intel Xeon).", "melt, quench and vibrations of the glass with PET-MAD, 6 runs (98 atoms): 1,692 to 2,451 s each on 4 vCPUs (AMD EPYC).", "r²SCAN relaxation of the glass in our DFT code, 6 runs (98 atoms): 206 to 515 s each on 16 vCPUs (Intel Xeon).", "levels of the glass in our DFT code, once with HSE06 and twice with dielectric-dependent PBE0, 6 runs (98 atoms): 301 to 1,038 s each on 16 vCPUs (AMD EPYC, Intel Xeon).", "melt and quench of the insulator on the channel with PET-MAD, 10 runs (270 atoms): 1,234 to 2,832 s each on 16 vCPUs (AMD EPYC).", "r²SCAN relaxation of the stack in our DFT code, 10 runs (366 atoms): 221 to 665 s each on 16 vCPUs (AMD EPYC, Intel Xeon)."]}